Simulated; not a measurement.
{"formula": "CaNiAl4", "space_group": "Cmcm", "property": "Bader charges", "method": {"name": "r²SCAN, with Bader's analysis of the density", "program": "our DFT code", "known_error": "In our tests on over 100 crystals, our DFT code's and VASP's mean charges of an element differed by 0.01 e in the median, and by about 0.3 e at most, in perchlorates, where our DFT code's match a calculation with all the electrons."}, "notes": ["Sites are numbered by element in the order of the structure's list, and are given only where an element's atoms differ by 0.05 e or more.", "A Bader charge is not an oxidation state: in a salt it's usually smaller, and in an alloy it also counts how the atoms share the space.", "Our own script averages the atoms' charges, and gives any maximum of the density on a bond between two like atoms of a non-metal or metalloid to those atoms.", "Electrons between the atoms, as in an electride, count as an atom's unless the density has a maximum there."], "structure": {"cell": {"a": 4.058, "b": 15.555, "c": 6.628}, "sites": [["Ca", "4c", 0, 0.3793, 0.25], ["Ni", "4c", 0, 0.7256, 0.25], ["Al", "4a", 0, 0, 0], ["Al", "4c", 0, 0.5775, 0.25], ["Al", "8f", 0, 0.1902, 0.054]], "relaxed_in": "r²SCAN", "starting_structure": "a calculated one from the Open Quantum Materials Database"}, "values": {"mean_charges_e": {"Ca": 1.28, "Ni": -3.55, "Al": 0.57}, "charges_of_unlike_sites_e": {"Al1": -0.48, "Al2": 0.43, "Al3": 1.16}, "mean_basin_volumes_Å3": {"Ca": 13.2, "Ni": 28.6, "Al": 15.7}}, "ground_state": {"method": "r²SCAN", "program": "our DFT code", "energy_above_hull_meV_per_atom": 25, "magnetic_order": "none"}, "notes_on_the_results": {"notes": ["The remaining notes are on the crystal's structure and ground state.", "Another structure of this formula, one from Alexandria in space group Pmma, lies 21 meV per atom below the crystal."]}, "run_times": {"this_property": ["Our DFT code, r²SCAN single point with Bader charges (12 atoms, 480 k-points): 14 s on 16 vCPUs (Intel Xeon)."]}}